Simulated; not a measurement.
{"formula": "PdAg5Au6", "space_group": "C2/m", "property": "optical response and colour of a metal", "method": {"name": "r²SCAN", "program": "dft", "known_error": "In our tests on 21 metals, its reflectance near 633 nm missed the measured one by 4 percentage points in the median, but by 19 to 28 in copper, TiN and AuAl₂, and in an earlier test by 38 in VN."}, "notes": ["The spectrum is that of independent particles, without local fields or spin–orbit coupling. The free electrons' damping isn't calculated, but taken as 0.1 eV. The transitions between bands are smeared by 0.1 eV, and their lifetimes, which would smooth peaks and dips, are left out.", "A reflectance is a flat surface's at normal incidence, and the colour is that of its mirror reflection in daylight. They and ε are means over polarisations. The film is free-standing and has that mean ε, and the sunlight is AM1.5G. The sphere is far smaller than the wavelength, and a value for a range is a mean over photon energy.", "r²SCAN puts the filled d bands of Ag and Au too high, so any transitions from them begin too low, in a true metal by some tenths of an eV.", "The lowest plasmon is taken as the first energy at which ε₁ rises through zero with an ε₂ under 2, or under 5 if that zero is sharp."], "values": {"unscreened_plasma_energy_of_free_electrons_eV": 7.54, "least_unscreened_plasma_energy_over_polarisations_eV": 6.92, "polarisation_of_plasmon_and_onset": "in the direction in which the crystal conducts best", "lowest_plasmon_eV": null, "interband_onset_eV": null, "reflectance_percent": {"450 nm": 47, "550 nm": 67, "633 nm": 77, "650 nm": 79}, "permittivity_at_633_nm": {"ε1": -11, "ε2": 6.1}, "interband_ε2": {"0.5 eV": 32, "0.75 eV": 27, "1 eV": 10, "1.25 eV": 4.8, "1.5 eV": 4.2, "2 eV": 5.4, "3 eV": 6.1, "5 eV": 4.6}, "plasmonic_quality_−ε1/ε2_at_633_nm": 1.8, "colour_CIELAB": {"L*": 86, "a*": 1, "b*": 18, "C*": 18}, "sunlight_absorbed_by_an_opaque_piece_percent": 22, "daylight_through_a_10_nm_film_percent": 49, "width_of_hyperbolic_range_eV": 0.0, "absorption_of_a_small_sphere_in_water_um2_per_um3": {"400 to 700 nm": 35, "700 to 1350 nm": 1.8}, "mean_interband_ε2_from_800_to_2500_nm": 13}, "structure": {"cell": {"a": 9.612, "b": 8.709, "c": 5.004, "beta": 100.58}, "sites": [["Pd", "2a", 0, 0, 0], ["Ag", "2d", 0, 0.5, 0.5], ["Ag", "4g", 0, 0.3314, 0], ["Ag", "4h", 0, 0.1655, 0.5], ["Au", "4i", 0.249, 0, 0.7548], ["Au", "8j", 0.2481, 0.1657, 0.2506]], "relaxed_in": "r²SCAN", "starting_structure": "a calculated one from the Alexandria database"}, "ground_state": {"method": "r²SCAN", "program": "dft", "energy_above_hull_meV_per_atom": 18, "magnetic_order": "none"}, "notes_on_the_results": {"notes": ["The free electrons' plasma energy is 7.54 eV (8.1 nearly perpendicular to the ab plane, 7.6 along b and 6.9 at 3° from a). The plasmon is given for light polarised in the direction in which the crystal conducts best. That polarisation's ε₁ first rises through zero at 5.99 eV, but with an ε₂ of 3.7 that is too damped to count as a plasmon. With such a loss a zero counts only if its width is under a fifth of its energy, and this one's width is more than that energy. That polarisation has no plasmon up to 24 eV.", "Up to 8 eV, the mean ε₂ of the transitions between bands has a local peak of 6.8 at 3.7 eV. For light polarised in the direction in which the crystal conducts best, the ε₂ of the transitions between bands is already over 1 at 0.3 eV, the lowest energy that is looked at, so no onset is given.", "The absorption of a small sphere of it in water has no strong, clear peak between 0.5 and 5 eV, but rises to 84 μm² per μm³ by 5 eV. The sphere's plasmon needs ε₁ near −3.5 and a small ε₂.", "From 5.93 eV to 6.06 eV, ε₁ is negative for one polarisation and positive for another. But to count as hyperbolic it has to be larger in size than ε₂ in both, and no such range is 0.05 eV wide. Within that stretch it comes nearest at 6.03 eV, where ε is −0.05 + 3.5i at 3° from a and 0.04 + 3.7i along b."]}, "run_times": {"this_property": ["r²SCAN single point with independent-particle optics (12 atoms, 324 k-points, 183 bands, k·p interpolation between the k-points): 2.1 min on 16 vCPUs (Intel Xeon)."]}}